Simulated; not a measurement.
{"formula": "Fe5Si3", "space_group": "Pbam", "property": "orbital make-up of the electronic states", "method": {"name": "r²SCAN, with Löwdin's projections of the states", "program": "our DFT code", "known_error": "In our tests on 61 crystals, our DFT code and VASP agreed within 0.05 eV on a centre and 1 point on a share nine times in ten, but another choice of orbitals often changes a share by 10 to 60% of itself, and typically moves a centre by 0.1 eV, or by 0.3 for an early metal's d and 0.7 for a metal's p."}, "notes": ["Our DFT code projects the states on free atoms' orbitals, made orthogonal by Löwdin's method, and our own script averages over energy, so counts and shares are approximate.", "A shell's centre is the mean energy of the middle 80% of its filled states, over all its element's atoms, and its marks are the means around their 10% and 90% points. Its count includes its share of the bonds, so a formally empty shell has one too.", "Energies are from the Fermi level, and states are counted down to −12 eV, or −17 for Si 3p. A shell may have gaps between its marks, so its centre is a mean and needn't be a level. Weight in a distant band can pull a mark far out, and the centre too.", "Densities of states are of both spins, and are converged to about 5%, except beside narrow peaks and in dips. Those at the Fermi level are averaged over about 0.1 eV, so beside a steep edge they take in its tail.", "The rest of the states lies in shells that aren't named, such as most elements' outer s, or in no orbital, as between the atoms. Most metals' empty p shells aren't projected on, so their neighbours' counts and shares take in part of that weight.", "The remaining notes are on the crystal's structure and ground state.", "r²SCAN puts the magnetic metals Cr, Fe and Co too low in energy beside many of their compounds, so one that has been made can seem unstable, most of all where that element is among its competing phases.", "r²SCAN can give a metal moments that are too large, or that the real one lacks, and can choose the wrong order."], "caution": "The crystal's structure or ground state is in some doubt; see the notes after the results.", "structure": {"cell": {"a": 4.903, "b": 9.655, "c": 3.798}, "sites": [["Fe", "2a", 0, 0, 0], ["Fe", "4g", 0.0752, 0.2498, 0], ["Fe", "4h", 0.1853, 0.6086, 0.5], ["Si", "2c", 0, 0.5, 0], ["Si", "4h", 0.1801, 0.862, 0.5]], "relaxed_in": "r²SCAN", "starting_structure": "a guess, made by putting other elements into another crystal's structure, and relaxing or resizing it with learned potentials"}, "values": {"filled_shells": {"Fe 3d": {"electrons_per_atom": 6.9, "centre_eV": -2.74, "lower_mark_eV": -5.2, "upper_mark_eV": -0.8}, "Si 3p": {"electrons_per_atom": 3.0, "centre_eV": -4.97, "lower_mark_eV": -8.7, "upper_mark_eV": -1.6}}, "states_at_the_fermi_level_per_eV_per_atom": 0.52, "mean_states_per_eV_per_atom_in_ranges_from_the_fermi_level": {"−1.5 to 0 eV": 0.75, "−0.3 to 0 eV": 0.54, "0 to 0.3 eV": 0.53, "0 to 1.5 eV": 0.69}, "shares_at_the_fermi_level_percent": {"Fe 3d": 83, "Si 3p": 9, "the rest": 8}, "states_at_the_fermi_level_per_eV_per_atom_of_its_element": {"Fe 3d": 0.7, "Si 3p": 0.12}}, "ground_state": {"method": "r²SCAN", "program": "our DFT code", "energy_above_hull_meV_per_atom": 96, "magnetic_order": "antiferromagnetic", "kind_of_order_is_decided_in_this_method": false}, "notes_on_the_results": {"notes": ["Within 1.5 eV of the Fermi level the density of states, per eV and atom and averaged over about 0.1 eV, is highest (0.94) at −1.20 eV. Within 1.5 eV of the Fermi level it is lowest (0.52) at +0.10 eV.", "The remaining notes are on the crystal's structure and ground state.", "Another structure of this formula, a measured one (COD 9009219) in space group P6_3/mcm, lies 89 meV per atom below the crystal.", "The magnetic order is undecided, since the lowest states are too close to rank with confidence.", "In its magnetic order, a distortion strains the crystal by up to 1.8% and shifts atoms by up to 0.04 Å, which is averaged out in the structure that is given."]}, "run_times": {"this_property": ["Our DFT code, r²SCAN single point with density of states (32 atoms, 140 k-points, 882-point k-mesh for the density of states, spin-polarised): 6.7 min on 16 vCPUs (Intel Xeon)."]}}